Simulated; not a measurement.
{"formula": "CsC2N5", "space_group": "C2/c", "property": "Bader charges", "method": {"name": "r²SCAN, with Bader's analysis of the density", "program": "our DFT code", "known_error": "In our tests on over 100 crystals, our DFT code's and VASP's mean charges of an element differed by 0.01 e in the median, and by about 0.3 e at most, in perchlorates, where our DFT code's match a calculation with all the electrons."}, "notes": ["Sites are numbered by element in the order of the structure's list, and are given only where an element's atoms differ by 0.05 e or more.", "A Bader charge is not an oxidation state: in a salt it's usually smaller, and in an alloy it also counts how the atoms share the space.", "Our own script averages the atoms' charges, and gives any maximum of the density on a bond between two like atoms of a non-metal or metalloid to those atoms.", "The remaining notes are on the crystal's structure and ground state.", "The gap in r²SCAN is typically 20 to 30% too narrow, by our tests."], "structure": {"cell": {"a": 8.424, "b": 11.095, "c": 6.908, "beta": 120.76}, "sites": [["Cs", "4e", 0, 0.1122, 0.25], ["C", "4e", 0, 0.5779, 0.25], ["C", "4e", 0, 0.7052, 0.25], ["N", "4e", 0, 0.8095, 0.25], ["N", "8f", 0.0871, 0.3981, 0.2758], ["N", "8f", 0.147, 0.4894, 0.7937]], "relaxed_in": "r²SCAN", "starting_structure": "a measured one from the Crystallography Open Database"}, "values": {"mean_charges_e": {"Cs": 0.91, "C": 1.05, "N": -0.6}, "charges_of_unlike_sites_e": {"C1": 1.14, "C2": 0.96, "N1": -1.29, "N2": -0.18, "N3": -0.69}, "mean_basin_volumes_Å3": {"Cs": 37.5, "C": 9.0, "N": 16.6}}, "ground_state": {"method": "r²SCAN", "program": "our DFT code", "energy_above_hull_meV_per_atom": 246, "magnetic_order": "none"}, "run_times": {"this_property": ["Our DFT code, r²SCAN single point with Bader charges (16 atoms, 150 k-points): 7 s on 16 vCPUs (AMD EPYC)."]}}